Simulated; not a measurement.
{"formula": "Ca6Al7O16", "space_group": "I-43d", "property": "phonon spectrum", "method": {"name": "harmonic phonons by finite displacements in r²SCAN", "program": "The DFT code for the forces and phonopy 4.13 for the interpolation, with our own scripts for the force constants and sums", "known_error": "In our tests on crystals that r²SCAN makes metals without moments, the entropy at 298 K was typically 2% from the measured one and at worst 13% too low (13 crystals), the highest optical frequency at Γ, without any longitudinal shift, typically 4% and at worst 14% (14), and the zone's boundary wasn't tested."}, "notes": ["The force constants are from frozen waves at 3 distinct wavevectors, on a superlattice that is at least 20 Å across.", "The electrons are smeared by 0.15 eV, which weakens any anomaly that comes from the Fermi surface.", "The sums over the modes are given whether or not the crystal survives to each temperature, and leave out anharmonicity, thermal expansion and the electrons' part.", "The k-points can move a metal's low modes far: in our tests a denser mesh raised one by half in one metal, and made a large imaginary one real in another.", "An instability that the Fermi surface causes between the calculated wavevectors could be missed, as could a weak one to a uniform strain.", "The Debye temperature is that of a Debye spectrum with the same mean frequency, and can lie far from the usual one, which rests on the sound waves.", "The dispersion's lines are in the reciprocal axes of the conventional cell, and run from Γ up to the wave that doubles the primitive cell. A point with * is interpolated, which is least sure for the lowest branches, and can make a real mode imaginary. Only the lowest and the highest modes are listed, and … stands for the rest."], "caution": "Some of these results are doubtful; see the notes after them.", "values": {"has_imaginary_modes": false, "highest_frequency_cm-1": 922, "optical_frequencies_at_gamma_cm-1": [101, 101, 101, 131, 131, 131, 136, 136, 136, 140, 149, 149, 149, 153, 153, 154, 154, 154, 166, 166, 166, 170, 170, 170, 172, 172, 172, 179, 179, 179, 180, 180, 180, 197, 197, 197, 210, 210, 210, 220, 220, 220, 220, 220, 226, 226, 226, 233, 233, 233, 235, 235, 245, 251, 251, 258, 258, 258, 259, 259, 259, 265, 273, 273, 273, 273, 273, 273, 280, 280, 280, 292, 292, 292, 297, 298, 302, 302, 302, 305, 305, 332, 332, 332, 333, 333, 333, 344, 344, 345, 345, 345, 364, 364, 364, 370, 370, 370, 377, 377, 384, 384, 384, 396, 396, 396, 400, 420, 420, 420, 421, 421, 430, 430, 430, 472, 472, 472, 497, 497, 512, 561, 561, 561, 561, 561, 561, 572, 591, 591, 591, 593, 593, 593, 609, 609, 609, 617, 617, 777, 788, 788, 788, 811, 811, 811, 822, 822, 822, 823, 823, 823, 840, 840, 840, 843, 851, 851, 870, 870, 871, 871, 871, 885, 885, 885, 888, 915, 915, 915, 922], "frequencies_at_zone_boundary_cm-1": {"N": [84, 84, 87, 87, 115, 115, 119, 119, 126, 126, 129, 129, 139, 139, 141, 141, 145, 145, 150, 150, 155, 155, 160, 160, 165, 165, 172, 172, 176, 176, 180, 180, 186, 186, 193, 193, 201, 201, 207, 207, 208, 208, 220, 220, 223, 223, 226, 226, 231, 231, 238, 238, 240, 240, 243, 243, 247, 247, 251, 251, 253, 253, 259, 259, 266, 266, 267, 267, 270, 270, 275, 275, 280, 280, 290, 290, 292, 292, 300, 300, 308, 308, 310, 310, 321, 321, 328, 328, 334, 334, 342, 342, 346, 346, 357, 357, 363, 363, 365, 365, 379, 379, 381, 381, 390, 390, 397, 397, 404, 404, 413, 413, 421, 421, 425, 425, 431, 431, 487, 487, 498, 498, 502, 502, 550, 550, 555, 555, 564, 564, 584, 584, 587, 587, 595, 595, 605, 605, 613, 613, 616, 616, 784, 784, 798, 798, 805, 805, 820, 820, 822, 822, 823, 823, 827, 827, 835, 835, 847, 847, 857, 857, 872, 872, 874, 874, 890, 890, 891, 891, 909, 909, 915, 915], "H": [100, 100, 100, 100, 100, 100, 115, 115, 115, 115, 119, 119, 146, 146, 156, 156, 156, 156, 158, 158, 158, 158, 158, 158, 169, 169, 169, 169, 169, 169, 196, 196, 196, 196, 196, 196, 208, 208, 208, 208, 208, 208, 221, 221, 221, 221, 221, 221, 222, 222, 222, 222, 236, 236, 236, 236, 236, 236, 258, 258, 258, 258, 258, 258, 261, 261, 266, 266, 266, 266, 281, 281, 281, 281, 281, 281, 306, 306, 306, 306, 311, 311, 311, 311, 311, 311, 318, 318, 339, 339, 339, 339, 339, 339, 360, 360, 360, 360, 360, 360, 388, 388, 388, 388, 388, 388, 400, 400, 405, 405, 405, 405, 428, 428, 428, 428, 428, 428, 498, 498, 498, 498, 498, 498, 544, 544, 568, 568, 568, 568, 568, 568, 593, 593, 593, 593, 611, 611, 611, 611, 611, 611, 799, 799, 803, 803, 803, 803, 803, 803, 822, 822, 822, 822, 834, 834, 834, 834, 834, 834, 870, 870, 870, 870, 870, 870, 898, 898, 902, 902, 902, 902, 902, 902]}, "dispersion_cm-1": {"(ζ, 0, 0)": {"ζ = 0": [0, 0, 0, 101, 101, 101, 131, 131, 131, 136, 136, 136, 140, 149, 149, 149, 153, 153, 154, 154, 154, 166, 166, 167, 170, 170, 170, 172, 172, 172, 179, 179, 179, 180, 180, 180, 197, 197, 197, "…", 871, 871, 871, 885, 885, 885, 888, 915, 915, 915, 922], "ζ = 1/2*": [61, 61, 106, 110, 110, 112, 113, 119, 122, 122, 132, 134, 134, 135, 139, 139, 146, 146, 155, 158, 158, "…", 891, 891, 910, 910, 911, 917], "ζ = 1": [100, 100, 100, 100, 100, 100, 115, 115, 115, 115, 119, 119, 146, 146, 156, 156, 156, 156, 158, 158, 158, 158, 158, 158, 169, 169, 169, 169, 169, 169, 196, 196, 196, 196, 196, 196, 208, 208, 208, 208, 208, 208, 221, 221, 221, 221, 221, 221, 222, 222, 222, 222, 236, 236, 236, 236, 236, 236, 258, 258, 258, 258, 258, 258, 261, 261, 266, 266, 266, 266, "…", 822, 822, 822, 822, 834, 834, 834, 834, 834, 834, 870, 870, 870, 870, 870, 870, 898, 898, 902, 902, 902, 902, 902, 902]}, "(ζ, ζ, 0)": {"ζ = 0": [0, 0, 0, 101, 101, 101, 131, 131, 131, 136, 136, 136, 140, 149, 149, 149, 153, 153, 154, 154, 154, 166, 166, 167, 170, 170, 170, 172, 172, 172, 179, 179, 179, 180, 180, 180, 197, 197, 197, "…", 871, 871, 871, 885, 885, 885, 888, 915, 915, 915, 922], "ζ = 1/4*": [44, 45, 78, 106, 109, 110, 118, 121, 123, 127, 130, 135, 136, 138, 140, "…", 889, 912, 913, 914, 920], "ζ = 1/2": [84, 84, 87, 87, 115, 115, 119, 119, 126, 126, 129, 129, 139, 139, 141, 141, 145, 145, 150, 150, 155, 155, 160, 160, 165, 165, 172, 172, 176, 176, "…", 874, 874, 890, 890, 891, 891, 909, 909, 915, 915]}, "(ζ, ζ, ζ)": {"ζ = 0": [0, 0, 0, 101, 101, 101, 131, 131, 131, 136, 136, 136, 140, 149, 149, 149, 153, 153, 154, 154, 154, 166, 166, 167, 170, 170, 170, 172, 172, 172, 179, 179, 179, 180, 180, 180, 197, 197, 197, "…", 871, 871, 871, 885, 885, 885, 888, 915, 915, 915, 922], "ζ = 1/2*": [96, 96, 96, 96, 101, 101, 103, 103, 128, 128, 135, 135, 135, 135, 137, 137, 149, 149, 149, 149, 162, 162, 162, 162, 172, 172, 172, 172, 172, 172, 182, 182, 182, 182, 197, 197, 204, 204, 204, 204, 207, 207, 220, 220, "…", 851, 851, 863, 863, 863, 863, 875, 875, 891, 891, 891, 891, 912, 912, 912, 912], "ζ = 1": [100, 100, 100, 100, 100, 100, 115, 115, 115, 115, 119, 119, 146, 146, 156, 156, 156, 156, 158, 158, 158, 158, 158, 158, 169, 169, 169, 169, 169, 169, 196, 196, 196, 196, 196, 196, 208, 208, 208, 208, 208, 208, 221, 221, 221, 221, 221, 221, 222, 222, 222, 222, 236, 236, 236, 236, 236, 236, 258, 258, 258, 258, 258, 258, 261, 261, 266, 266, 266, 266, "…", 822, 822, 822, 822, 834, 834, 834, 834, 834, 834, 870, 870, 870, 870, 870, 870, 898, 898, 902, 902, 902, 902, 902, 902]}}, "density_of_states": {"bin_width_cm-1": 50, "percent_of_modes": [0, 2, 9, 11, 13, 12, 8, 8, 6, 2, 2, 7, 3, 0, 0, 2, 8, 6, 2]}, "mean_frequency_cm-1": 407, "mean_frequency_by_element_cm-1": {"Ca": 205, "Al": 483, "O": 450}, "debye_temperature_of_the_mean_frequency_K": 782, "widest_gap_cm-1": 158, "branch_groups": [{"branches": 118, "range_cm-1": [0, 432], "kinetic_energy_percent": {"O": 52, "Ca": 30, "Al": 17}}, {"branches": 6, "range_cm-1": [472, 512], "kinetic_energy_percent": {"O": 60, "Al": 38}}, {"branches": 18, "range_cm-1": [544, 619], "kinetic_energy_percent": {"Al": 60, "O": 39}}, {"branches": 24, "range_cm-1": [777, 876], "kinetic_energy_percent": {"O": 71, "Al": 29}}, {"branches": 8, "range_cm-1": [885, 922], "kinetic_energy_percent": {"O": 80, "Al": 20}}], "zero_point_energy_meV_per_atom": 75.8, "vibrational_free_energy_meV_per_atom": {"50 K": 76, "100 K": 75, "200 K": 67, "298 K": 53, "600 K": -25, "1000 K": -182}, "vibrational_entropy_J_per_K_mol_atoms": {"50 K": 0.6, "100 K": 3.4, "200 K": 10.7, "298 K": 17.1, "600 K": 31.5, "1000 K": 43.5}, "isochoric_heat_capacity_J_per_K_mol_atoms": {"50 K": 1.8, "100 K": 6.9, "200 K": 14.1, "298 K": 18.0, "600 K": 22.6, "1000 K": 24.0}, "isochoric_specific_heat_at_298_K_J_per_g_K": 0.762, "mean_on_site_force_constant_N_per_m": {"Ca": 114, "Al": 458, "O": 252}, "rms_displacement_along_one_axis_at_298_K_Å": {"Ca": 0.083, "Al": 0.067, "O": 0.086}, "rms_displacement_along_one_axis_at_0_K_Å": {"Ca": 0.048, "Al": 0.043, "O": 0.058}}, "structure": {"cell": {"a": 11.996}, "sites": [["Ca", "24d", 0.1119, 0, 0.25], ["Al", "12a", 0.375, 0, 0.25], ["Al", "16c", 0.233, 0.233, 0.233], ["O", "16c", 0.0661, 0.0661, 0.0661], ["O", "48e", 0.0353, 0.0558, 0.65]], "relaxed_in": "r²SCAN", "starting_structure": "a calculated one from the Materials Project"}, "ground_state": {"method": "r²SCAN", "program": "dft", "energy_above_hull_meV_per_atom": 0, "magnetic_order": "none"}, "notes_on_the_results": {"notes": ["The zone's boundary is listed only where a wave doubles the cell. The softest mode there has 38% of its kinetic energy on Ca, 36% on O and 26% on Al, and moves the atoms mostly across the wavevector.", "It's calculated as a metal, without LO–TO splitting, so if the real crystal has a gap, the top of each band of modes may be too low.", "The remaining notes are on the crystal's structure and ground state.", "The ground state's Fermi level lies about 0.9 eV above a gap of about 4.0 eV, with 2 electrons between them for every 58 atoms."]}, "run_times": {"this_property": ["r²SCAN single point, 69 runs: from 54 s (58 atoms, 128 k-points) to 8.1 min (116 atoms, 64 k-points) on 16 vCPUs, summing to 5.6 h.", "phonopy, phonon spectrum and thermal properties from given force constants (58 atoms): 3 s on 4 vCPUs (AMD EPYC).", "phonopy, phonon density of states from given force constants (58 atoms): 2 s on 4 vCPUs (AMD EPYC).", "phonopy, phonon dispersion from given force constants (58 atoms): 2 s on 4 vCPUs (AMD EPYC).", "Together these used 89 vCPU-hours."]}}